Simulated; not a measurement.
{"pair": "Cd–Tl", "atomic_numbers": [48, 81], "series": ["Short-range repulsion between Cd and another atom", "Short-range repulsion between Tl and another atom"], "about": "The energy of two neutral atoms as they're pushed together, over that of the separate atoms in the same method. It sets how an ion scatters and slows in plasma etching, sputtering and implantation. Each value is that of the lowest electronic state found with the nuclei at rest. A real collision can be too fast to stay in that state, and can eject electrons, and in a solid the neighbours change the last few eV.", "method": "All-electron calculations in PySCF, spin-unrestricted, with scalar relativity (spin-free X2C), Gaussian nuclei, density fitting and no spin–orbit coupling. The basis is Dyall's uncontracted all-electron triple-zeta one, to which we added even-tempered diffuse functions, and d and f functions in its gaps. It has no counterpoise correction. Of the functionals, r²SCAN is the main one, and only ωB97M-V has a term for dispersion.", "search": "At each distance r²SCAN searched the spins and the numbers of filled σ, π, δ and φ orbitals, in the like double-zeta basis, with real orbitals and the symmetry C2v. It moved one electron at a time, tried the neighbouring distances' configurations and orbitals, and tried opposite spins on the two atoms. The other methods ranked up to twelve of its configurations within 2 eV of its lowest, in that basis. Its own lowest few and each of theirs were then run in the triple-zeta basis, where each method gives its lowest. They all start from r²SCAN's orbitals, so they can miss a state that it puts higher or lacks, as where Hartree–Fock would part the two spins further, or slide into another of the same symmetry. No solution's stability was tested, so one may be a saddle point, and too high. For each free atom, up to eight within 2 eV were run in every method. A d-block atom was also run from every high-spin filling of its s and d orbitals, and of their hybrids. Under about 100 eV, Hartree–Fock then made a like search of its own for the pair, and gives the lower of its two results. MP2 and CCSD(T) weren't run on that search's states.", "correlated_methods": "CCSD(T) is unrestricted MP2 in the triple-zeta basis, plus the difference between CCSD(T) and MP2 in the double-zeta one, without its highest empty orbitals. For the pair it's the lowest over the configurations that are lowest in r²SCAN, ωB97M-V or MP2. A run with an amplitude over 0.6 has broken down, and isn't counted, for the pair or for an atom. CCSD(T) also needs the same Hartree–Fock determinant in both bases. So under 100 eV it isn't given where a jump in the difference between their MP2 correlation energies suggests otherwise, as at about 0.2% of points. MP2 and CCSD(T) correlate the outer 25 of the 129 electrons, and are given only at distances where a gap still lies between those and the rest. In MP2 tests of four heavy pairs that freeze shallow shells, that raised the repulsion by up to 4% at 20 to 110 eV, and by up to 16% at a few eV.", "formulas": "ZBL, Kr–C and Molière aren't calculations of this pair. They're the general screened Coulomb formulas that simulators of sputtering and implantation use, with the last two on Firsov's screening length, as in SDTrimSP's manual (Mutzke et al., report IPP 2019-02).", "numerical_checks": "A sample of 89 pairs was searched again, about twice as widely. Atoms with open d shells are the hardest to search, and there is one such atom in 39 of those pairs, and two in 14. Of the sample's 1845 distances, the second search was over 0.05 eV lower at 5 (at worst by 0.08 eV, for Mg–La at 2.2 Å, or 4% of its energy of 2.11 eV), and the first at 4 (at worst by 0.12 eV, for Br–Zr at 2 Å, or 7.1% of its energy of -1.67 eV). At 24 test geometries of 12 pairs, a much finer grid, exact integrals on the same density, and dropping fewer nearly dependent functions each moved r²SCAN's repulsion by at most 0.004 eV, and at most 0.7%.", "lab_check": "This sort of pair hasn't been checked against measurements, which we have only for pairs of noble gases. Pairs of noble gases missed our check against 26 curves of 14 pairs, which were fitted to the scattering of fast beams between 1954 and 1974, and mostly come from one review (Leonas, Sov. Phys. Usp. 15, 266 (1973)). At the middles of those curves, from 0.4 to 78 eV, r²SCAN's closest approach is off by a mean 5.4% (the mark was 5%, the signed mean is +3.7% and the worst 13%), CCSD(T)'s by 5.4% and the ZBL formula's by 9.7%. In its changes between pairs, of a mean 0.61 Å, r²SCAN is off by 21% (the mark was a third), with the right sign in 219 of the 222 over 0.1 Å.", "doubts": ["All the methods lack spin–orbit coupling, which is strong in Tl. In rough tests of six pairs with W, Pt, Pb or Bi (smeared r²SCAN without spin, in the double-zeta basis), it raised the repulsion by 8 to 48% at 2 to 5 eV, and moved it by up to 5% near 35 eV, and by at most 0.6% over 200 eV. So the last few eV are probably too low, and the free atom's spin needn't be the real one's."], "free_atoms_in_r²SCAN": {"Cd": {"spin": 0, "highest_filled_level_eV": -5.84}, "Tl": {"spin": 1, "highest_filled_level_eV": -2.89}}, "energies_eV": [{"distance_Å": 0.4, "r²SCAN": 8535.0, "LDA": 8512.6, "PBE0": 8529.1, "ωB97M-V": 8534.0, "Hartree–Fock": 8544.8, "ZBL": 9311.4, "Kr–C": 8072.1, "Molière": 9797.5}, {"distance_Å": 0.45, "r²SCAN": 5963.7, "LDA": 5945.3, "PBE0": 5959.4, "ωB97M-V": 5963.5, "Hartree–Fock": 5973.1, "ZBL": 6556.1, "Kr–C": 5609.3, "Molière": 7072.3}, {"distance_Å": 0.5, "r²SCAN": 4311.9, "LDA": 4296.1, "PBE0": 4308.7, "ωB97M-V": 4312.3, "Hartree–Fock": 4322.3, "ZBL": 4722.5, "Kr–C": 3986.8, "Molière": 5181.8}, {"distance_Å": 0.6, "r²SCAN": 2418.9, "LDA": 2406.5, "PBE0": 2416.7, "ωB97M-V": 2419.5, "Hartree–Fock": 2428.4, "ZBL": 2583.0, "Kr–C": 2124.0, "Molière": 2871.8}, {"distance_Å": 0.7, "r²SCAN": 1401.9, "LDA": 1392.1, "PBE0": 1400.4, "ωB97M-V": 1402.8, "Hartree–Fock": 1410.9, "ZBL": 1489.5, "Kr–C": 1193.2, "Molière": 1639.9}, {"distance_Å": 0.8, "r²SCAN": 834.8, "LDA": 827.6, "PBE0": 834.0, "ωB97M-V": 835.8, "Hartree–Fock": 842.2, "ZBL": 893.7, "Kr–C": 696.0, "Molière": 956.5}, {"distance_Å": 0.9, "r²SCAN": 517.7, "LDA": 512.2, "PBE0": 517.3, "ωB97M-V": 518.6, "Hartree–Fock": 523.6, "MP2": 520.0, "CCSD(T)": 521.1, "ZBL": 553.5, "Kr–C": 417.0, "Molière": 566.8}, {"distance_Å": 1.0, "r²SCAN": 331.2, "LDA": 326.9, "PBE0": 331.0, "ωB97M-V": 332.1, "Hartree–Fock": 336.3, "MP2": 332.8, "CCSD(T)": 333.8, "ZBL": 352.1, "Kr–C": 254.7, "Molière": 340.1}, {"distance_Å": 1.1, "r²SCAN": 216.0, "LDA": 212.5, "PBE0": 216.1, "ωB97M-V": 216.9, "Hartree–Fock": 220.7, "MP2": 217.2, "CCSD(T)": 218.2, "ZBL": 229.3, "Kr–C": 157.9, "Molière": 206.2}, {"distance_Å": 1.2, "r²SCAN": 142.9, "LDA": 139.9, "PBE0": 143.1, "ωB97M-V": 143.8, "Hartree–Fock": 147.0, "MP2": 143.4, "CCSD(T)": 144.6, "ZBL": 152.6, "Kr–C": 98.95, "Molière": 126.0}, {"distance_Å": 1.3, "r²SCAN": 93.55, "LDA": 91.41, "PBE0": 93.79, "ωB97M-V": 94.47, "Hartree–Fock": 96.56, "MP2": 93.57, "CCSD(T)": 94.62, "ZBL": 103.5, "Kr–C": 62.56, "Molière": 77.54}, {"distance_Å": 1.4, "r²SCAN": 61.35, "LDA": 59.76, "PBE0": 61.62, "ωB97M-V": 62.16, "Hartree–Fock": 63.48, "MP2": 61.18, "CCSD(T)": 62.06, "ZBL": 71.43, "Kr–C": 39.83, "Molière": 48.01}, {"distance_Å": 1.5, "r²SCAN": 40.43, "LDA": 39.07, "PBE0": 40.75, "ωB97M-V": 41.18, "Hartree–Fock": 42.03, "MP2": 40.2, "CCSD(T)": 40.96, "ZBL": 50.08, "Kr–C": 25.51, "Molière": 29.87}, {"distance_Å": 1.6, "r²SCAN": 26.65, "LDA": 25.32, "PBE0": 26.92, "ωB97M-V": 27.22, "Hartree–Fock": 28.09, "MP2": 26.33, "CCSD(T)": 27.0, "ZBL": 35.61, "Kr–C": 16.41, "Molière": 18.67}, {"distance_Å": 1.8, "r²SCAN": 11.38, "LDA": 10.41, "PBE0": 11.68, "ωB97M-V": 11.9, "Hartree–Fock": 13.01, "MP2": 11.24, "CCSD(T)": 11.68, "ZBL": 18.66, "Kr–C": 6.878, "Molière": 7.378}, {"distance_Å": 2.0, "r²SCAN": 4.694, "LDA": 3.961, "PBE0": 4.972, "ωB97M-V": 5.145, "Hartree–Fock": 6.167, "MP2": 4.79, "CCSD(T)": 4.997, "ZBL": 10.16, "Kr–C": 2.92, "Molière": 2.952}, {"distance_Å": 2.2, "r²SCAN": 1.734, "LDA": 1.165, "PBE0": 1.97, "ωB97M-V": 2.115, "Hartree–Fock": 2.952, "MP2": 1.961, "CCSD(T)": 2.034, "ZBL": 5.69, "Kr–C": 1.252, "Molière": 1.193}, {"distance_Å": 2.4, "r²SCAN": 0.428, "LDA": -0.02, "PBE0": 0.619, "ωB97M-V": 0.745, "Hartree–Fock": 1.428, "MP2": 0.69, "CCSD(T)": 0.71, "ZBL": 3.256, "Kr–C": 0.541, "Molière": 0.486}, {"distance_Å": 2.6, "r²SCAN": -0.123, "LDA": -0.482, "PBE0": 0.027, "ωB97M-V": 0.137, "Hartree–Fock": 0.693, "MP2": 0.106, "CCSD(T)": 0.128, "ZBL": 1.892, "Kr–C": 0.236, "Molière": 0.199}, {"distance_Å": 2.8, "r²SCAN": -0.323, "LDA": -0.616, "PBE0": -0.209, "ωB97M-V": -0.116, "Hartree–Fock": 0.335, "MP2": -0.156, "CCSD(T)": -0.111, "ZBL": 1.113, "Kr–C": 0.103, "Molière": 0.082}], "closest_approach": {"about": "The turning point of a head-on collision with that energy in the centre-of-mass frame, by interpolating each method's energies.", "values": [{"energy_eV": 1, "distance_Å": {"r²SCAN": 2.291, "LDA": 2.22, "PBE0": 2.325, "ωB97M-V": 2.349, "Hartree–Fock": 2.499, "MP2": 2.335, "CCSD(T)": 2.34, "ZBL": 2.841, "Kr–C": 2.253, "Molière": 2.239}, "formulas'_errors_in_%_of_r²SCAN's_distance": {"ZBL": 24.0, "Kr–C": -1.7, "Molière": -2.3}, "of_the_methods_but_Hartree–Fock": {"spread_in_%_of_r²SCAN's_distance": 5.6, "against_ZBL": "all stop the atoms closer together"}}, {"energy_eV": 3, "distance_Å": {"r²SCAN": 2.094, "LDA": 2.052, "PBE0": 2.112, "ωB97M-V": 2.124, "Hartree–Fock": 2.196, "MP2": 2.107, "CCSD(T)": 2.116, "ZBL": 2.43, "Kr–C": 1.994, "Molière": 1.996}, "formulas'_errors_in_%_of_r²SCAN's_distance": {"ZBL": 16.0, "Kr–C": -4.8, "Molière": -4.7}, "of_the_methods_but_Hartree–Fock": {"spread_in_%_of_r²SCAN's_distance": 3.4, "against_ZBL": "all stop the atoms closer together"}}, {"energy_eV": 10, "distance_Å": {"r²SCAN": 1.83, "LDA": 1.809, "PBE0": 1.837, "ωB97M-V": 1.842, "Hartree–Fock": 1.87, "MP2": 1.828, "CCSD(T)": 1.837, "ZBL": 2.005, "Kr–C": 1.714, "Molière": 1.734}, "formulas'_errors_in_%_of_r²SCAN's_distance": {"ZBL": 9.6, "Kr–C": -6.4, "Molière": -5.2}, "of_the_methods_but_Hartree–Fock": {"spread_in_%_of_r²SCAN's_distance": 1.8, "against_ZBL": "all stop the atoms closer together"}}, {"energy_eV": 30, "distance_Å": {"r²SCAN": 1.572, "LDA": 1.561, "PBE0": 1.574, "ωB97M-V": 1.577, "Hartree–Fock": 1.584, "MP2": 1.569, "CCSD(T)": 1.575, "ZBL": 1.652, "Kr–C": 1.463, "Molière": 1.499}, "formulas'_errors_in_%_of_r²SCAN's_distance": {"ZBL": 5.1, "Kr–C": -6.9, "Molière": -4.6}, "of_the_methods_but_Hartree–Fock": {"spread_in_%_of_r²SCAN's_distance": 1.0, "against_ZBL": "all stop the atoms closer together"}}, {"energy_eV": 100, "distance_Å": {"r²SCAN": 1.284, "LDA": 1.279, "PBE0": 1.285, "ωB97M-V": 1.286, "Hartree–Fock": 1.292, "MP2": 1.284, "CCSD(T)": 1.287, "ZBL": 1.309, "Kr–C": 1.198, "Molière": 1.247}, "formulas'_errors_in_%_of_r²SCAN's_distance": {"ZBL": 1.9, "Kr–C": -6.7, "Molière": -2.9}, "of_the_methods_but_Hartree–Fock": {"spread_in_%_of_r²SCAN's_distance": 0.6, "against_ZBL": "all stop the atoms closer together"}}, {"energy_eV": 300, "distance_Å": {"r²SCAN": 1.023, "LDA": 1.02, "PBE0": 1.023, "ωB97M-V": 1.023, "Hartree–Fock": 1.027, "MP2": 1.024, "CCSD(T)": 1.025, "ZBL": 1.037, "Kr–C": 0.966, "Molière": 1.025}, "formulas'_errors_in_%_of_r²SCAN's_distance": {"ZBL": 1.4, "Kr–C": -5.5, "Molière": 0.2}, "of_the_methods_but_Hartree–Fock": {"spread_in_%_of_r²SCAN's_distance": 0.5, "against_ZBL": "all stop the atoms closer together"}}, {"energy_eV": 1000, "distance_Å": {"r²SCAN": 0.764, "LDA": 0.763, "PBE0": 0.764, "ωB97M-V": 0.765, "Hartree–Fock": 0.766, "ZBL": 0.777, "Kr–C": 0.732, "Molière": 0.792}, "formulas'_errors_in_%_of_r²SCAN's_distance": {"ZBL": 1.7, "Kr–C": -4.2, "Molière": 3.6}, "of_the_methods_but_Hartree–Fock": {"spread_in_%_of_r²SCAN's_distance": 0.2, "against_ZBL": "all stop the atoms closer together"}}, {"energy_eV": 3000, "distance_Å": {"r²SCAN": 0.562, "LDA": 0.561, "PBE0": 0.561, "ωB97M-V": 0.562, "Hartree–Fock": 0.562, "ZBL": 0.574, "Kr–C": 0.544, "Molière": 0.592}, "formulas'_errors_in_%_of_r²SCAN's_distance": {"ZBL": 2.3, "Kr–C": -3.1, "Molière": 5.5}, "of_the_methods_but_Hartree–Fock": {"spread_in_%_of_r²SCAN's_distance": 0.1, "against_ZBL": "all stop the atoms closer together"}}]}, "momentum_transfer_cross_section": {"about": "The classical scattering integral of 1 − cos θ over the impact area, at that energy in the centre-of-mass frame, by our own quadrature. A calculated curve counts only where it's positive, so the pair's attraction is left out. The nuclear stopping is the energy that the moving atom loses to one at rest, integrated over the impact area, and so is that area times half its loss in a head-on collision. It's for the elements' mean masses, and leaves out electronic stopping.", "values": [{"energy_eV": 100, "area_Å²": {"r²SCAN": 5.87, "LDA": 5.82, "PBE0": 5.87, "ωB97M-V": 5.89, "Hartree–Fock": 5.91, "MP2": 5.86, "CCSD(T)": 5.88, "ZBL": 6.17, "Kr–C": 5.08, "Molière": 5.44}, "formulas'_errors_in_%_of_r²SCAN's_area": {"ZBL": 5.2, "Kr–C": -13.5, "Molière": -7.3}, "nuclear_stopping": {"Cd on Tl": {"energy_in_the_laboratory_eV": 155, "eV_Å²": {"r²SCAN": 416.0, "ZBL": 438.0}}, "Tl on Cd": {"energy_in_the_laboratory_eV": 282, "eV_Å²": {"r²SCAN": 757.0, "ZBL": 796.0}}}}, {"energy_eV": 300, "area_Å²": {"r²SCAN": 3.85, "LDA": 3.83, "PBE0": 3.85, "ωB97M-V": 3.86, "Hartree–Fock": 3.88, "MP2": 3.86, "CCSD(T)": 3.87, "ZBL": 3.93, "Kr–C": 3.39, "Molière": 3.76}, "formulas'_errors_in_%_of_r²SCAN's_area": {"ZBL": 2.1, "Kr–C": -12.1, "Molière": -2.5}, "nuclear_stopping": {"Cd on Tl": {"energy_in_the_laboratory_eV": 465, "eV_Å²": {"r²SCAN": 820.0, "ZBL": 838.0}}, "Tl on Cd": {"energy_in_the_laboratory_eV": 845, "eV_Å²": {"r²SCAN": 1490.0, "ZBL": 1520.0}}}}, {"energy_eV": 1000, "area_Å²": {"r²SCAN": 2.21, "LDA": 2.2, "PBE0": 2.21, "ωB97M-V": 2.21, "Hartree–Fock": 2.22, "ZBL": 2.27, "Kr–C": 2.01, "Molière": 2.32}, "formulas'_errors_in_%_of_r²SCAN's_area": {"ZBL": 2.9, "Kr–C": -9.0, "Molière": 5.0}, "nuclear_stopping": {"Cd on Tl": {"energy_in_the_laboratory_eV": 1550, "eV_Å²": {"r²SCAN": 1570.0, "ZBL": 1610.0}}, "Tl on Cd": {"energy_in_the_laboratory_eV": 2818, "eV_Å²": {"r²SCAN": 2850.0, "ZBL": 2930.0}}}}, {"energy_eV": 3000, "area_Å²": {"r²SCAN": 1.24, "LDA": 1.24, "PBE0": 1.24, "ωB97M-V": 1.24, "Hartree–Fock": 1.24, "ZBL": 1.28, "Kr–C": 1.15, "Molière": 1.36}, "formulas'_errors_in_%_of_r²SCAN's_area": {"ZBL": 3.5, "Kr–C": -7.4, "Molière": 9.7}, "nuclear_stopping": {"Cd on Tl": {"energy_in_the_laboratory_eV": 4650, "eV_Å²": {"r²SCAN": 2640.0, "ZBL": 2730.0}}, "Tl on Cd": {"energy_in_the_laboratory_eV": 8454, "eV_Å²": {"r²SCAN": 4800.0, "ZBL": 4970.0}}}}]}, "electronic_states": {"about": "In r²SCAN. The screening is the energy as a share of the bare nuclei's repulsion. The spin is the excess of electrons with one spin over those with the other, or 2S. Where S² is well over S(S + 1), the determinant mixes several spin states, and its spin needn't be the true ground state's. Other methods' spins are given where their lowest configuration's differs. A dipole is positive if the second atom's end is. The next configuration's energy is over the lowest's, and is given only where one that was run lies within 1 eV. It has to differ in its numbers of σ, π, δ or φ electrons, or of doubly filled orbitals.", "values": [{"distance_Å": 0.4, "screening": 0.061, "electrons": "45 σ, 52 π, 24 δ, 8 φ", "spin": 1, "S²": 0.76, "highest_filled_level_eV": -3.17, "dipole_D": 1.11, "starts_tried": 8}, {"distance_Å": 0.45, "screening": 0.0479, "electrons": "45 σ, 52 π, 24 δ, 8 φ", "spin": 1, "S²": 0.75, "highest_filled_level_eV": -5.8, "dipole_D": -0.52, "starts_tried": 8}, {"distance_Å": 0.5, "screening": 0.0385, "electrons": "45 σ, 52 π, 24 δ, 8 φ", "spin": 1, "S²": 0.76, "highest_filled_level_eV": -5.12, "dipole_D": -0.78, "starts_tried": 10}, {"distance_Å": 0.6, "screening": 0.0259, "electrons": "46 σ, 53 π, 24 δ, 6 φ", "spin": 3, "S²": 3.76, "highest_filled_level_eV": -2.56, "dipole_D": 1.02, "next_configuration_eV": 0.06, "starts_tried": 24}, {"distance_Å": 0.7, "screening": 0.0175, "electrons": "46 σ, 55 π, 24 δ, 4 φ", "spin": 1, "S²": 0.76, "highest_filled_level_eV": -3.22, "dipole_D": 0.4, "starts_tried": 19}, {"distance_Å": 0.8, "screening": 0.0119, "electrons": "46 σ, 55 π, 24 δ, 4 φ", "spin": 1, "S²": 0.75, "highest_filled_level_eV": -4.38, "dipole_D": 0.12, "starts_tried": 8}, {"distance_Å": 0.9, "screening": 0.00832, "electrons": "46 σ, 55 π, 24 δ, 4 φ", "spin": 1, "S²": 0.75, "highest_filled_level_eV": -6.55, "dipole_D": 0.7, "next_configuration_eV": 0.81, "starts_tried": 6}, {"distance_Å": 1.0, "screening": 0.00591, "electrons": "45 σ, 56 π, 24 δ, 4 φ", "spin": 1, "S²": 0.76, "highest_filled_level_eV": -6.69, "dipole_D": -0.68, "next_configuration_eV": 0.09, "starts_tried": 7}, {"distance_Å": 1.1, "screening": 0.00424, "electrons": "46 σ, 55 π, 24 δ, 4 φ", "spin": 1, "S²": 0.76, "highest_filled_level_eV": -5.71, "dipole_D": 1.1, "starts_tried": 9}, {"distance_Å": 1.2, "screening": 0.00306, "electrons": "46 σ, 55 π, 24 δ, 4 φ", "spin": 1, "S²": 0.76, "highest_filled_level_eV": -4.69, "dipole_D": 0.34, "spin_in_other_methods": {"MP2": 3}, "next_configuration_eV": 0.04, "starts_tried": 13}, {"distance_Å": 1.3, "screening": 0.00217, "electrons": "47 σ, 54 π, 24 δ, 4 φ", "spin": 3, "S²": 3.76, "highest_filled_level_eV": -5.31, "dipole_D": 0.0, "starts_tried": 11}, {"distance_Å": 1.4, "screening": 0.00153, "electrons": "47 σ, 54 π, 24 δ, 4 φ", "spin": 3, "S²": 3.76, "highest_filled_level_eV": -5.06, "dipole_D": -0.04, "next_configuration_eV": 0.8, "starts_tried": 11}, {"distance_Å": 1.5, "screening": 0.00108, "electrons": "47 σ, 54 π, 24 δ, 4 φ", "spin": 3, "S²": 3.76, "highest_filled_level_eV": -4.79, "dipole_D": -0.08, "spin_in_other_methods": {"LDA": 1}, "next_configuration_eV": 0.24, "starts_tried": 13}, {"distance_Å": 1.6, "screening": 0.000761, "electrons": "48 σ, 53 π, 24 δ, 4 φ", "spin": 1, "S²": 0.75, "highest_filled_level_eV": -4.48, "dipole_D": 0.44, "spin_in_other_methods": {"Hartree–Fock": 3}, "next_configuration_eV": 0.18, "starts_tried": 12}, {"distance_Å": 1.8, "screening": 0.000366, "electrons": "48 σ, 53 π, 24 δ, 4 φ", "spin": 1, "S²": 0.76, "highest_filled_level_eV": -4.12, "dipole_D": 0.28, "spin_in_other_methods": {"Hartree–Fock": 3}, "next_configuration_eV": 0.78, "starts_tried": 11}, {"distance_Å": 2.0, "screening": 0.000168, "electrons": "48 σ, 53 π, 24 δ, 4 φ", "spin": 1, "S²": 0.76, "highest_filled_level_eV": -3.88, "dipole_D": 0.13, "starts_tried": 12}, {"distance_Å": 2.2, "screening": 6.81e-05, "electrons": "48 σ, 53 π, 24 δ, 4 φ", "spin": 1, "S²": 0.76, "highest_filled_level_eV": -3.68, "dipole_D": 0.03, "starts_tried": 12}, {"distance_Å": 2.4, "screening": 1.84e-05, "electrons": "48 σ, 53 π, 24 δ, 4 φ", "spin": 1, "S²": 0.76, "highest_filled_level_eV": -3.51, "dipole_D": -0.03, "next_configuration_eV": 0.91, "starts_tried": 12}, {"distance_Å": 2.6, "screening": -5.7e-06, "electrons": "48 σ, 53 π, 24 δ, 4 φ", "spin": 1, "S²": 0.76, "highest_filled_level_eV": -3.37, "dipole_D": -0.05, "next_configuration_eV": 0.65, "starts_tried": 12}, {"distance_Å": 2.8, "screening": -1.61e-05, "electrons": "48 σ, 53 π, 24 δ, 4 φ", "spin": 1, "S²": 0.76, "highest_filled_level_eV": -3.25, "dipole_D": -0.05, "next_configuration_eV": 0.44, "starts_tried": 11}]}, "convergence_with_the_basis": [{"distance_Å": 0.6, "r²SCAN_eV": {"double_zeta": 2449.0, "triple_zeta": 2418.9, "quadruple_zeta": 2406.7}, "triple_over_quadruple_in_%": 0.5}, {"distance_Å": 1.0, "r²SCAN_eV": {"double_zeta": 337.8, "triple_zeta": 331.2, "quadruple_zeta": 329.2}, "triple_over_quadruple_in_%": 0.6}, {"distance_Å": 1.6, "r²SCAN_eV": {"double_zeta": 27.08, "triple_zeta": 26.65, "quadruple_zeta": 26.57}, "triple_over_quadruple_in_%": 0.3}, {"distance_Å": 2.0, "r²SCAN_eV": {"double_zeta": 4.81, "triple_zeta": 4.694, "quadruple_zeta": 4.67}, "triple_over_quadruple_in_%": 0.5}], "against_VASP": {"about": "How close VASP's PAW files can come. These are other runs than those above: r²SCAN without spin and with Fermi smearing of 0.3 eV, for the pair and its atoms, so that both codes treat spin and occupations alike. The values are free energies. VASP had its PBE-made files, a cubic box of 11 Å and the stated cutoff. Its error is against PySCF with all electrons, and includes those of its frozen cores, its overlapping spheres, its cutoff and its box, and that of PySCF's basis. The box's reached 3.5% in tests with Cs, at 3 eV. VASP's error is given as a percentage only where the all-electron repulsion is over 3 eV. A null is a run that didn't converge or finish, as VASP's may not where its spheres overlap far.", "values": [{"distance_Å": 1.1, "all_electrons_eV": 216.1, "VASP_eV": {"Cd and Tl at 400 eV": 14.36, "Cd and Tl_d at 400 eV": 136.9, "Cd_sv_GW and Tl_sv_GW at 900 eV": 231.3}, "error_in_%": {"Cd and Tl at 400 eV": -93.4, "Cd and Tl_d at 400 eV": -36.7, "Cd_sv_GW and Tl_sv_GW at 900 eV": 7.0}}, {"distance_Å": 1.2, "all_electrons_eV": 142.9, "VASP_eV": {"Cd and Tl at 400 eV": 10.3, "Cd and Tl_d at 400 eV": 96.11, "Cd_sv_GW and Tl_sv_GW at 900 eV": 147.5}, "error_in_%": {"Cd and Tl at 400 eV": -92.8, "Cd and Tl_d at 400 eV": -32.7, "Cd_sv_GW and Tl_sv_GW at 900 eV": 3.2}}, {"distance_Å": 1.3, "all_electrons_eV": 94.16, "VASP_eV": {"Cd and Tl at 400 eV": 9.049, "Cd and Tl_d at 400 eV": 68.8, "Cd_sv_GW and Tl_sv_GW at 900 eV": 95.71}, "error_in_%": {"Cd and Tl at 400 eV": -90.4, "Cd and Tl_d at 400 eV": -26.9, "Cd_sv_GW and Tl_sv_GW at 900 eV": 1.6}}, {"distance_Å": 1.4, "all_electrons_eV": 61.83, "VASP_eV": {"Cd and Tl at 400 eV": 8.962, "Cd and Tl_d at 400 eV": 49.58, "Cd_sv_GW and Tl_sv_GW at 900 eV": 62.6}, "error_in_%": {"Cd and Tl at 400 eV": -85.5, "Cd and Tl_d at 400 eV": -19.8, "Cd_sv_GW and Tl_sv_GW at 900 eV": 1.2}}, {"distance_Å": 1.5, "all_electrons_eV": 40.59, "VASP_eV": {"Cd and Tl at 400 eV": 9.049, "Cd and Tl_d at 400 eV": 35.48, "Cd_sv_GW and Tl_sv_GW at 900 eV": 41.0}, "error_in_%": {"Cd and Tl at 400 eV": -77.7, "Cd and Tl_d at 400 eV": -12.6, "Cd_sv_GW and Tl_sv_GW at 900 eV": 1.0}}, {"distance_Å": 1.6, "all_electrons_eV": 26.63, "VASP_eV": {"Cd and Tl at 400 eV": 8.784, "Cd and Tl_d at 400 eV": 24.99, "Cd_sv_GW and Tl_sv_GW at 900 eV": 26.84}, "error_in_%": {"Cd and Tl at 400 eV": -67.0, "Cd and Tl_d at 400 eV": -6.2, "Cd_sv_GW and Tl_sv_GW at 900 eV": 0.8}}, {"distance_Å": 1.8, "all_electrons_eV": 11.38, "VASP_eV": {"Cd and Tl at 400 eV": 6.793, "Cd and Tl_d at 400 eV": 11.64, "Cd_sv_GW and Tl_sv_GW at 900 eV": 11.45}, "error_in_%": {"Cd and Tl at 400 eV": -40.3, "Cd and Tl_d at 400 eV": 2.3, "Cd_sv_GW and Tl_sv_GW at 900 eV": 0.6}}, {"distance_Å": 2.0, "all_electrons_eV": 4.694, "VASP_eV": {"Cd and Tl at 400 eV": 3.979, "Cd and Tl_d at 400 eV": 4.926, "Cd_sv_GW and Tl_sv_GW at 900 eV": 4.713}, "error_in_%": {"Cd and Tl at 400 eV": -15.2, "Cd and Tl_d at 400 eV": 4.9, "Cd_sv_GW and Tl_sv_GW at 900 eV": 0.4}}, {"distance_Å": 2.2, "all_electrons_eV": 1.734, "VASP_eV": {"Cd and Tl at 400 eV": 1.732, "Cd and Tl_d at 400 eV": 1.826, "Cd_sv_GW and Tl_sv_GW at 900 eV": 1.739}}, {"distance_Å": 2.4, "all_electrons_eV": 0.425, "VASP_eV": {"Cd and Tl at 400 eV": 0.452, "Cd and Tl_d at 400 eV": 0.459, "Cd_sv_GW and Tl_sv_GW at 900 eV": 0.428}}]}, "run_times": ["a free atom's levels in PySCF, in r²SCAN and then Hartree–Fock, to choose its frozen core, 2 runs (1 atoms): 3 to 9 s each on 16 vCPUs (AMD EPYC).", "all-electron runs of a free atom in PySCF: a search of its configurations in r²SCAN, and then LDA, PBE0, ωB97M-V, Hartree–Fock, MP2 and CCSD(T), 2 runs (1 atoms): 19 to 54 s each on 16 vCPUs (AMD EPYC, Intel Xeon).", "all-electron runs of the pair at each distance in PySCF: a search of its configurations in r²SCAN, and then LDA, PBE0, ωB97M-V, Hartree–Fock, MP2 and CCSD(T) (2 atoms): 6,834 s on 32 vCPUs (AMD EPYC).", "a search of the pair's configurations, in all-electron Hartree–Fock in PySCF (2 atoms): 2,666 s on 32 vCPUs (AMD EPYC).", "all-electron r²SCAN single points without spin in PySCF, of the pair and its atoms (2 atoms): 368 s on 16 vCPUs (AMD EPYC)."]}